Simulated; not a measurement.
{"formula": "C12H24B2F8GdNa5O21", "space_group": "R32", "property": "band gap", "method": {"name": "HSE06, without phonons or spin–orbit coupling", "program": "dft", "known_error": "In our tests on 19 crystals other than halides to which it gave over 6 eV, HSE06 missed the measured gap, mostly an edge of absorption, by 0.65 eV on average, and was usually too narrow."}, "notes": ["HSE06's band edges were sought on its k-mesh, at points where the ground state's bands lie at or near their edges, and where its own levels pointed to a narrower gap. So a place that symmetry doesn't fix is usually taken from those bands, and is only rough.", "HSE06 with spin–orbit coupling isn't set up here for magnets.", "Coordinates of k are in the reciprocal axes of the conventional cell.", "The remaining notes are on the crystal's structure and ground state.", "r²SCAN+rVV10 can choose the wrong magnetic order, or give one to a crystal that really has none."], "caution": "The crystal's structure or ground state is in some doubt; see the notes after the results.", "structure": {"cell": {"a": 9.364, "c": 28.009}, "sites": [["Na", "6c", 0, 0, 0.3078], ["Na", "9d", 0.6936, 0, 0], ["Gd", "3b", 0, 0, 0.5], ["H", "18f", 0.0152, 0.4249, 0.4462], ["H", "18f", 0.0135, 0.1621, 0.1802], ["H", "18f", 0.0235, 0.402, 0.2981], ["H", "18f", 0.1108, 0.206, 0.6065], ["B", "6c", 0, 0, 0.0658], ["C", "18f", -0.0045, 0.5141, 0.1005], ["C", "18f", 0.0342, 0.2728, 0.1994], ["O", "9e", 0.2646, 0, 0.5], ["O", "18f", 0.0263, 0.8282, 0.4426], ["O", "18f", 0.0709, 0.2237, 0.6374], ["O", "18f", 0.0694, 0.8313, 0.2667], ["F", "6c", 0, 0, 0.1153], ["F", "18f", 0.0726, 0.163, 0.9514]], "relaxed_in": "r²SCAN+rVV10", "starting_structure": "a measured one from the Crystallography Open Database"}, "values": {"band_gap_eV": 6.99, "gap_type": "direct", "valence_top_at": "near k = (0.33, 0.33, 0)", "conduction_bottom_at": "near k = (0.33, 0.33, 0)", "least_direct_gap_eV": 6.99, "band_gap_with_spin_orbit_eV": null}, "ground_state": {"method": "r²SCAN+rVV10", "program": "dft", "energy_above_hull_meV_per_atom": 116, "band_gap_eV": 5.16, "magnetic_order": "ferromagnetic", "kind_of_order_is_decided_in_this_method": false}, "notes_on_the_results": {"notes": ["Both edges belong to the majority spin.", "The conduction bands are as low at the zone-boundary point k = (0.5, 0, 0.5), to within 0.01 eV.", "The remaining notes are on the crystal's structure and ground state.", "Its volume ends 7% smaller than in the measured structure from which it began.", "The magnetic order is undecided, since the lowest states are too close to rank with confidence. The spins lie 9.4 Å or more apart and hardly couple, so they would be paramagnetic at all but the lowest temperatures."]}, "run_times": {"this_property": ["HSE06 single point with band energies (73 atoms, 2×2×2 k-mesh, bands at 1 k-point, spin-polarised): 42 s on 32 vCPUs (AMD EPYC)."]}}